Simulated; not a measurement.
{"formula": "Sr8Mg2Ag", "space_group": "C2/m", "property": "electric field gradients and quadrupole couplings", "method": {"name": "r²SCAN", "program": "dft", "known_error": "In our tests on 74 crystals, 83 quadrupole couplings of various elements lay typically 10% from the measured ones, and within 25% four times in five, though small ones can be far off."}, "notes": ["The gradients are for atoms at rest. Vzz is the tensor's principal value of largest size. A coupling is the size of eQVzz/h, for the isotope's tabulated quadrupole moment Q (Stone, IAEA, INDC(NDS)-0833, 2021). A site's number counts its element's sites in the structure's order."], "caution": "Some of these results are doubtful; see the notes after them.", "structure": {"cell": {"a": 20.96, "b": 6.056, "c": 7.956, "beta": 107.53}, "sites": [["Sr", "4i", 0.0934, 0, 0.4306], ["Sr", "4i", 0.1507, 0, 0.9612], ["Sr", "4i", 0.2926, 0, 0.7032], ["Sr", "4i", 0.4782, 0, 0.2153], ["Mg", "4i", 0.3166, 0, 0.2765], ["Ag", "2a", 0, 0, 0]], "relaxed_in": "r²SCAN", "starting_structure": "a calculated one from the Alexandria database"}, "values": {"sites": {"Sr1": {"Vzz_1e21_V_per_m2": -2.39, "asymmetry": 0.17, "isotope": "87Sr", "quadrupole_coupling_size_MHz": 17.6, "highest_NQR_line_MHz": 2.93}, "Sr2": {"Vzz_1e21_V_per_m2": -2.7, "asymmetry": 0.22, "isotope": "87Sr", "quadrupole_coupling_size_MHz": 19.9, "highest_NQR_line_MHz": 3.3}, "Sr3": {"Vzz_1e21_V_per_m2": -0.72, "asymmetry": 0.04, "isotope": "87Sr", "quadrupole_coupling_size_MHz": 5.28, "highest_NQR_line_MHz": 0.88}, "Sr4": {"Vzz_1e21_V_per_m2": 1.3, "asymmetry": 0.85, "isotope": "87Sr", "quadrupole_coupling_size_MHz": 9.6, "highest_NQR_line_MHz": 1.5}, "Mg": {"Vzz_1e21_V_per_m2": -0.48, "asymmetry": 0.33, "Vzz_axis": "along b", "isotope": "25Mg", "quadrupole_coupling_size_MHz": 2.3, "highest_NQR_line_MHz": 0.676}, "Ag": {"Vzz_1e21_V_per_m2": 3.87, "asymmetry": 0.65}}}, "ground_state": {"method": "r²SCAN", "program": "dft", "energy_above_hull_meV_per_atom": 61, "magnetic_order": "none"}, "notes_on_the_results": {"notes": ["At Sr1, Sr2, Sr3, Sr4 and Ag, a coarser mesh of k-points may change the gradient by up to a quarter, or by 0.04 × 10²¹ V/m² where it is small.", "Where the asymmetry is near 1, Vzz's sign and axis say little."]}, "run_times": {"this_property": ["r²SCAN single point with electric field gradients, 2 runs (11 atoms): 12 s (200 k-points) and 32 s (432 k-points) on 16 vCPUs (AMD EPYC)."]}}